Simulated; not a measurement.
{"material": "amorphous SiO₂/largely crystalline HfO₂ with an oxide layer of 75% Sm and 25% P", "family": "dipole layers between amorphous silica and largely crystalline hafnia", "design": {"dopant": "Sm", "codopant": "P", "share": 25}, "added_cations_1e14_per_cm2": {"P": 1.81, "Sm": 5.44}, "method": "Learned potentials made this structure. NEP89 quenched the two films, and PET-MAD relaxed them, and then, with every mass set to 25 u, melted the middle of the stack at 5000 K, held it at 3200 K for 4.5 ps, cooled it to 1400 K in 9 ps and then to 100 K, and relaxed it. r²SCAN in our DFT code at 500 eV (PAW, Γ point, dipole correction) then relaxed it for up to 12 steps, towards 0.12 eV/Å. Atoms tagged 0 stayed where the potentials put them, and those tagged 2 moved as one body. The undoped stacks' and crystalline oxides' values were calculated beforehand in our DFT code, with the same PAW files. A threshold shift is the vacuum step of a blank, which is the same stack with a layer of HfO₂, less this stack's. The learned potential is poor for open 4f shells, so it melted Y in place of Sm, and only the DFT relaxation tells the two apart. There Sm is trivalent, with its 4f electrons held in the core, so their levels are left out of the gap. In trials with P alone, no chain of bonds joined the silica to the hafnia in 3 of 16 cells. The shift of such a cell is that of two separate faces with the oxide between them, and not of a bonded gate stack.", "check_against_measurements": "This method missed its check: for six elements, differences between mean shifts were 0.32 V off, where 0.25 was allowed and predicting no change gives 0.44. That supports a large change's direction, and not its size. The other quantities are unchecked. No measured shift was compared for P. No measured shift was compared for Sm.", "limits": "There is no silicon channel, gate metal or fixed charge, and the layer was put at the interface by hand. The potentials have no explicit long-range electrostatics. PET-MAD's energies favour large dipoles more than r²SCAN's do, so it probably exaggerates differences between layers. The slab's free faces can set its gap. The melt's height is fixed by an assumed volume for each oxide, which the added thickness mostly repeats.", "note": "This is one small glass. Its step scatters from glass to glass by 0.6 to 1.2 V, depending on the layer, so only the mean of many is a prediction. A state's shares are as our DFT code divides it among the atoms, and another division would give other shares.", "caution": "Some of these results are doubtful; see the notes after them.", "zero_of_the_shifts": "The blank only adds HfO₂ to HfO₂, which should shift nothing, yet its vacuum step lies 0.26 ± 0.05 V from that of the stack with no layer, for an unknown cause. So the zero of these shifts is unsure by about that much, and those from the blank were mostly more negative than the measured ones.", "threshold_shift_of_all_cells_V": {"mean": -0.531, "standard_error": 0.08, "cells": 126, "mean_from_the_stack_with_no_layer": -0.278}, "r2SCAN": {"vacuum_step_hafnia_less_silica_eV": -1.009, "slab_gap_eV": 4.053, "highest_filled_state_shares": {"O": 0.96, "Si": 0.0, "Hf": 0.04, "P": 0.0, "Sm": 0.0}, "lowest_empty_state_shares": {"O": 0.41, "Si": 0.0, "Hf": 0.55, "P": 0.0, "Sm": 0.04}, "threshold_shift_V": -0.258, "largest_force_left_eV_per_angstrom": 0.108, "dopants": {"P": {"effective_coordination_number": 3.97, "oxygen_bond_angstrom": 1.534, "share_of_its_oxygens_on_Si": 0.25, "share_of_its_oxygens_on_Hf": 0.5}, "Sm": {"effective_coordination_number": 5.94, "oxygen_bond_angstrom": 2.363, "share_of_its_oxygens_on_Si": 0.32, "share_of_its_oxygens_on_Hf": 0.71}}, "Si_O_Si_bridges": 42, "oxygens_on_one_Si": 12, "O_O_bonds": 0}, "structure_from_the_learned_potentials": {"cell_angstrom": [10.5, 10.5, 29.0], "elements": "O O Si O O O O O O Si Si O Si Si Si O O O Si O O O Si O O O Si Si O O Si O O O Si O Si O O Si O O O O O Si O Si O Si Si O O Si Si Si O O O O O Si O O O O Si Si O O O O Hf O O Hf Hf O O Hf O O O Hf O O O O O O O O O Hf O O O Hf Hf O O Hf O Hf O O Hf O Hf O Hf O O O Hf O Hf Hf O O O O O Hf Hf O Hf Hf Hf Hf O O O O O O Hf O O O O Hf O O O P Sm O Sm Sm O O Sm O O P O O Sm O O Sm O O O O", "tags": "0111101110000010111110111110000101101110001000100110001101101110110101012112212111112221121122221122211112222121211112222211211211111122112222221111111111111111111111", "positions_angstrom": [[4.499, 5.243, 7.825], [1.877, 2.9, 9.645], [3.4, 4.24, 11.873], [6.78, 8.979, 13.755], [6.646, 8.566, 11.112], [5.368, 9.921, 7.654], [7.438, 4.108, 13.257], [9.187, 0.263, 9.799], [0.124, 5.835, 9.925], [0.792, 3.009, 8.475], [7.914, 2.068, 6.201], [8.447, 5.785, 8.334], [2.76, 0.124, 5.46], [0.438, 2.083, 5.69], [9.067, 6.299, 9.739], [2.792, 8.955, 5.047], [0.865, 7.319, 11.86], [9.07, 7.94, 9.735], [2.594, 1.84, 16.129], [8.274, 5.557, 10.934], [0.73, 9.311, 10.191], [0.823, 3.657, 5.306], [5.607, 7.341, 11.266], [6.018, 1.027, 9.656], [8.941, 9.368, 11.943], [7.965, 2.358, 10.847], [1.718, 2.091, 11.053], [3.788, 9.513, 7.848], [1.086, 4.467, 7.756], [6.609, 2.054, 5.196], [2.963, 7.455, 5.878], [4.337, 7.663, 12.142], [4.731, 3.863, 5.57], [5.416, 2.568, 11.756], [4.118, 5.742, 9.349], [4.02, 1.155, 5.042], [1.438, 6.196, 10.762], [2.486, 0.738, 10.803], [5.303, 6.766, 9.776], [8.201, 5.135, 6.877], [9.337, 1.757, 5.448], [6.716, 5.608, 6.308], [0.136, 1.878, 11.39], [8.079, 3.522, 6.905], [2.84, 0.066, 7.08], [6.01, 0.874, 8.07], [4.14, 4.53, 10.463], [5.057, 2.26, 5.728], [9.622, 5.495, 6.107], [9.372, 1.809, 10.31], [6.506, 1.652, 11.072], [3.342, 8.028, 7.355], [1.396, 0.926, 5.0], [5.08, 5.308, 6.295], [2.251, 9.689, 10.595], [7.745, 5.476, 12.481], [7.493, 1.018, 7.391], [2.634, 2.821, 12.163], [6.272, 6.224, 12.319], [1.676, 6.366, 5.895], [2.637, 6.434, 9.677], [7.331, 9.443, 12.299], [9.831, 2.849, 9.159], [4.261, 6.503, 5.497], [3.348, 9.362, 9.446], [8.665, 6.463, 13.369], [0.707, 5.04, 6.244], [9.605, 9.309, 10.437], [0.707, 1.94, 7.272], [2.001, 5.142, 11.868], [5.08, 1.998, 7.341], [6.819, 0.482, 12.177], [9.19, 4.719, 22.461], [5.66, 4.533, 20.391], [4.898, 8.439, 15.81], [3.938, 2.133, 23.566], [7.438, 2.134, 23.568], [5.031, 6.537, 18.378], [5.687, 6.082, 23.941], [9.551, 0.501, 18.953], [9.354, 0.795, 17.018], [4.426, 4.054, 18.024], [9.691, 7.228, 19.639], [6.711, 9.327, 15.761], [0.434, 8.856, 22.185], [9.191, 3.277, 23.99], [3.938, 8.855, 22.182], [6.329, 0.754, 15.982], [8.549, 8.504, 15.751], [3.942, 6.134, 21.983], [0.913, 1.411, 19.112], [3.327, 1.589, 17.637], [7.432, 8.854, 22.183], [9.182, 9.968, 22.468], [7.436, 6.135, 21.983], [9.183, 0.834, 23.94], [0.356, 9.398, 18.506], [1.008, 8.007, 19.972], [5.686, 9.972, 22.471], [7.442, 3.605, 22.174], [2.187, 3.275, 23.984], [0.45, 3.177, 19.969], [6.884, 3.203, 18.147], [3.696, 7.563, 17.189], [7.567, 5.722, 18.903], [0.438, 6.136, 21.981], [5.69, 4.722, 22.459], [5.687, 0.837, 23.947], [0.435, 7.378, 23.571], [8.897, 9.686, 20.325], [3.936, 7.38, 23.571], [3.975, 1.993, 15.294], [9.182, 8.523, 23.995], [8.985, 2.231, 19.831], [6.285, 5.127, 17.222], [2.152, 9.645, 20.272], [8.787, 6.399, 15.329], [0.436, 2.132, 23.565], [2.186, 6.08, 23.937], [3.94, 3.604, 22.173], [2.186, 0.833, 23.938], [0.434, 0.885, 21.982], [1.678, 3.15, 15.834], [7.508, 3.755, 19.891], [7.433, 7.379, 23.572], [4.235, 9.48, 18.381], [9.576, 5.724, 18.297], [2.186, 9.967, 22.466], [5.331, 2.154, 17.104], [2.269, 10.414, 18.34], [6.7, 6.409, 15.678], [3.475, 6.074, 15.91], [2.153, 4.285, 20.286], [5.931, 3.687, 15.867], [3.944, 0.885, 21.984], [2.186, 8.522, 23.994], [3.901, 5.179, 19.519], [0.174, 4.019, 18.149], [7.434, 0.885, 21.984], [0.438, 3.605, 22.171], [5.683, 8.526, 24.0], [2.19, 4.719, 22.459], [9.186, 6.082, 23.939], [5.689, 3.279, 23.986], [2.436, 7.19, 13.826], [1.555, 8.142, 13.019], [0.101, 9.263, 16.166], [1.533, 0.615, 16.25], [1.966, 5.049, 14.644], [9.966, 3.134, 16.261], [4.072, 4.614, 13.324], [8.463, 4.842, 16.733], [4.835, 6.89, 14.102], [2.185, 8.804, 17.04], [6.72, 9.118, 18.052], [5.644, 9.892, 18.886], [5.854, 9.38, 20.311], [5.802, 0.892, 18.78], [5.652, 2.946, 13.841], [9.363, 4.611, 20.338], [2.411, 6.846, 19.134], [7.602, 7.849, 20.088], [10.198, 6.921, 16.846], [0.574, 8.782, 13.966], [10.354, 4.898, 14.969], [2.35, 9.199, 12.192]]}, "structure_after_r2SCAN": {"cell_angstrom": [10.5, 10.5, 29.0], "elements": "O O Si O O O O O O Si Si O Si Si Si O O O Si O O O Si O O O Si Si O O Si O O O Si O Si O O Si O O O O O Si O Si O Si Si O O Si Si Si O O O O O Si O O O O Si Si O O O O Hf O O Hf Hf O O Hf O O O Hf O O O O O O O O O Hf O O O Hf Hf O O Hf O Hf O O Hf O Hf O Hf O O O Hf O Hf Hf O O O O O Hf Hf O Hf Hf Hf Hf O O O O O O Hf O O O O Hf O O O P Sm O Sm Sm O O Sm O O P O O Sm O O Sm O O O O", "tags": "0111101110000010111110111110000101101110001000100110001101101110110101012112212111112221121122221122211112222121211112222211211211111122112222221111111111111111111111", "positions_angstrom": [[4.499, 5.243, 7.825], [1.885, 2.94, 9.641], [3.653, 4.13, 11.836], [6.929, 8.952, 13.703], [6.714, 8.659, 11.03], [5.368, 9.921, 7.654], [7.663, 4.12, 13.183], [9.288, 0.254, 9.747], [0.288, 5.858, 9.906], [0.792, 3.009, 8.475], [7.914, 2.068, 6.201], [8.447, 5.785, 8.334], [2.76, 0.124, 5.46], [0.438, 2.083, 5.69], [9.214, 6.264, 9.692], [2.792, 8.955, 5.047], [1.107, 7.292, 11.849], [9.163, 7.908, 9.746], [2.953, 1.859, 16.108], [8.487, 5.423, 10.851], [0.804, 9.288, 10.225], [0.823, 3.657, 5.306], [5.768, 7.347, 11.168], [6.026, 0.986, 9.653], [9.001, 9.438, 11.907], [8.002, 2.296, 10.831], [1.767, 2.115, 11.04], [3.788, 9.513, 7.848], [1.086, 4.467, 7.756], [6.609, 2.054, 5.196], [2.963, 7.455, 5.878], [4.495, 7.6, 12.053], [4.731, 3.863, 5.57], [5.437, 2.618, 11.669], [4.24, 5.744, 9.345], [4.02, 1.155, 5.042], [1.622, 6.152, 10.758], [2.504, 0.764, 10.707], [5.463, 6.756, 9.691], [8.201, 5.135, 6.877], [9.337, 1.757, 5.448], [6.716, 5.608, 6.308], [0.182, 1.882, 11.392], [8.079, 3.522, 6.905], [2.84, 0.066, 7.08], [6.01, 0.874, 8.07], [4.297, 4.499, 10.396], [5.057, 2.26, 5.728], [9.622, 5.495, 6.107], [9.426, 1.79, 10.301], [6.517, 1.656, 11.027], [3.342, 8.028, 7.355], [1.396, 0.926, 5.0], [5.08, 5.308, 6.295], [2.327, 9.704, 10.57], [7.965, 5.468, 12.384], [7.493, 1.018, 7.391], [2.729, 2.791, 12.143], [6.531, 6.266, 12.179], [1.676, 6.366, 5.895], [2.787, 6.448, 9.665], [7.394, 9.485, 12.251], [9.838, 2.859, 9.163], [4.261, 6.503, 5.497], [3.416, 9.359, 9.438], [8.908, 6.477, 13.223], [0.707, 5.04, 6.244], [9.682, 9.302, 10.414], [0.707, 1.94, 7.272], [2.248, 5.111, 11.842], [5.08, 1.998, 7.341], [6.819, 0.529, 12.207], [9.702, 4.689, 22.364], [6.168, 4.519, 20.302], [5.32, 8.436, 15.855], [4.45, 2.103, 23.47], [7.95, 2.104, 23.472], [5.52, 6.534, 18.346], [6.199, 6.052, 23.845], [10.008, 0.476, 18.894], [9.702, 0.672, 16.966], [4.883, 4.039, 17.993], [10.192, 7.194, 19.457], [7.074, 9.367, 15.717], [0.946, 8.826, 22.088], [9.703, 3.247, 23.894], [4.45, 8.825, 22.085], [6.715, 0.826, 15.833], [8.849, 8.442, 15.632], [4.454, 6.104, 21.886], [1.348, 1.406, 19.016], [3.711, 1.622, 17.604], [7.944, 8.824, 22.087], [9.694, 9.938, 22.372], [7.948, 6.105, 21.886], [9.695, 0.804, 23.844], [0.821, 9.385, 18.465], [1.453, 8.011, 19.932], [6.198, 9.942, 22.374], [7.954, 3.575, 22.078], [2.699, 3.245, 23.888], [0.926, 3.189, 19.851], [7.346, 3.177, 18.052], [4.094, 7.546, 17.199], [8.058, 5.67, 18.806], [0.95, 6.106, 21.885], [6.202, 4.692, 22.363], [6.199, 0.807, 23.851], [0.947, 7.348, 23.474], [9.427, 9.638, 20.26], [4.448, 7.35, 23.474], [4.314, 1.971, 15.259], [9.694, 8.493, 23.899], [9.457, 2.219, 19.736], [6.719, 5.115, 17.147], [2.63, 9.631, 20.198], [9.126, 6.35, 15.17], [0.948, 2.102, 23.468], [2.698, 6.05, 23.841], [4.452, 3.574, 22.076], [2.698, 0.803, 23.841], [0.946, 0.855, 21.885], [2.033, 3.154, 15.799], [8.002, 3.739, 19.786], [7.945, 7.349, 23.476], [4.674, 9.507, 18.345], [10.051, 5.7, 18.128], [2.698, 9.937, 22.369], [5.71, 2.184, 17.08], [2.707, 10.408, 18.272], [7.077, 6.347, 15.589], [3.824, 6.103, 15.903], [2.639, 4.274, 20.189], [6.29, 3.687, 15.816], [4.456, 0.855, 21.887], [2.698, 8.492, 23.897], [4.39, 5.182, 19.482], [0.619, 4.004, 18.031], [7.946, 0.855, 21.888], [0.95, 3.575, 22.074], [6.195, 8.496, 23.903], [2.702, 4.689, 22.363], [9.698, 6.052, 23.843], [6.201, 3.249, 23.889], [2.669, 7.294, 13.843], [1.786, 8.164, 12.964], [0.467, 9.233, 16.089], [1.914, 0.628, 16.206], [2.276, 5.049, 14.533], [10.264, 3.017, 16.123], [4.325, 4.53, 13.27], [8.865, 4.832, 16.636], [5.166, 6.906, 14.071], [2.636, 8.819, 16.973], [7.147, 9.184, 17.963], [6.077, 9.932, 18.823], [6.322, 9.42, 20.237], [6.223, 0.931, 18.722], [6.017, 2.704, 13.834], [9.863, 4.597, 20.244], [2.88, 6.863, 19.089], [8.031, 7.78, 19.964], [10.641, 6.854, 16.623], [0.754, 8.84, 13.82], [10.592, 4.8, 14.747], [2.571, 9.22, 12.128]]}, "notes_on_the_results": {"known_limit": "Where our DFT code holds a lanthanide's 4f shell in the core, it uses pslibrary's PAW files with an added f projector. That projector was set by agreement with VASP, so a repeat in VASP isn't wholly independent. "}, "run_times": ["melt and quench of 2 cells with the learned potential PET-MAD, 64 runs (166 atoms): 2,978 to 6,451 s each on 4 vCPUs (AMD EPYC, Intel Xeon).", "r²SCAN relaxation in our DFT code, 128 runs (166 atoms): 169 to 1,270 s each on 16 vCPUs (AMD EPYC, Intel Xeon).", "HSE06 single point in our DFT code, 3 runs (166 atoms): 434 to 578 s each on 16 vCPUs (AMD EPYC)."]}